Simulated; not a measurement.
{"material": "amorphous SiO₂/largely crystalline HfO₂ with an oxide layer of 75% Y and 25% Mo", "family": "dipole layers between amorphous silica and largely crystalline hafnia", "design": {"dopant": "Y", "codopant": "Mo", "share": 25}, "added_cations_1e14_per_cm2": {"Mo": 1.81, "Y": 5.44}, "method": "Learned potentials made this structure. NEP89 quenched the two films, and PET-MAD relaxed them, and then, with every mass set to 25 u, melted the middle of the stack at 5000 K, held it at 3200 K for 4.5 ps, cooled it to 1400 K in 9 ps and then to 100 K, and relaxed it. r²SCAN at 500 eV (PAW, Γ point, dipole correction) then relaxed it for up to 12 steps, towards 0.12 eV/Å. Atoms tagged 0 stayed where the potentials put them, and those tagged 2 moved as one body. The undoped stacks' and crystalline oxides' values were calculated beforehand in the DFT code, with the same PAW files. A threshold shift is the vacuum step of a blank, which is the same stack with a layer of HfO₂, less this stack's.", "check_against_measurements": "This method missed its check: for six elements, differences between mean shifts were 0.32 V off, where 0.25 was allowed and predicting no change gives 0.44. That supports a large change's direction, and not its size. The other quantities are unchecked. No measured shift was compared for Mo. Measured with Y alone, in other stacks: −0.14 V for 0.1 nm of its oxide, and −0.22 V for 0.7 nm (Zheng et al., IEEE Transactions on Electron Devices, 2022).", "limits": "There is no silicon channel, gate metal or fixed charge, and the layer was put at the interface by hand. The potentials have no explicit long-range electrostatics. PET-MAD's energies favour large dipoles more than r²SCAN's do, so it probably exaggerates differences between layers. The slab's free faces can set its gap. The melt's height is fixed by an assumed volume for each oxide, which the added thickness mostly repeats.", "note": "This is one small glass. Its step scatters from glass to glass by 0.6 to 1.2 V, depending on the layer, so only the mean of many is a prediction. A state's shares are as the DFT code divides it among the atoms, and another division would give other shares.", "zero_of_the_shifts": "The blank only adds HfO₂ to HfO₂, which should shift nothing, yet its vacuum step lies 0.26 ± 0.05 V from that of the stack with no layer, for an unknown cause. So the zero of these shifts is unsure by about that much, and those from the blank were mostly more negative than the measured ones.", "threshold_shift_of_all_cells_V": {"mean": -0.419, "standard_error": 0.08, "cells": 128, "mean_from_the_stack_with_no_layer": -0.154}, "r2SCAN": {"vacuum_step_hafnia_less_silica_eV": -1.297, "slab_gap_eV": 2.54, "highest_filled_state_shares": {"Si": 0.01, "O": 0.94, "Hf": 0.03, "Y": 0.03, "Mo": 0.0}, "lowest_empty_state_shares": {"Si": 0.0, "O": 0.38, "Hf": 0.01, "Y": 0.03, "Mo": 0.57}, "threshold_shift_V": 0.049, "largest_force_left_eV_per_angstrom": 0.108, "dopants": {"Mo": {"effective_coordination_number": 4.34, "oxygen_bond_angstrom": 1.821, "share_of_its_oxygens_on_Si": 0.22, "share_of_its_oxygens_on_Hf": 0.44}, "Y": {"effective_coordination_number": 5.4, "oxygen_bond_angstrom": 2.264, "share_of_its_oxygens_on_Si": 0.28, "share_of_its_oxygens_on_Hf": 0.64}}, "Si_O_Si_bridges": 44, "oxygens_on_one_Si": 8, "O_O_bonds": 0}, "structure_from_the_learned_potentials": {"cell_angstrom": [10.5, 10.5, 30.0], "elements": "Si O O O O O O Si O Si O O Si O Si Si O O O O O O O Si O Si Si Si O Si O O Si O Si O O O Si Si O O O O O O Si Si O O O O O O Si Si O O O O O Si Si O O O O Si O Si O Si Hf O O Hf O O Hf Hf Hf O O Hf O O Hf O O O O O O Hf Hf O O Hf O O O O O O O O Hf O O Hf O O Hf Hf O O Hf O O O O O O Hf O Hf O O O Hf O O O Hf Hf Hf Hf O O O O O Hf Hf O O Y O O Y O O O O O O Y Mo O Y Y Y O O O O Mo", "tags": "11101010101011101001100101010110001111101001011000011100110100110100000121111222111222112121221211121112111222122122121122212111121221212121222211111111111111111111111", "positions_angstrom": [[8.474, 3.639, 11.97], [7.785, 10.427, 12.028], [1.917, 7.883, 11.994], [4.388, 4.452, 6.315], [10.454, 9.765, 11.964], [7.135, 4.186, 6.248], [1.961, 3.224, 12.295], [8.097, 5.47, 6.623], [6.568, 8.788, 10.243], [2.338, 1.19, 6.059], [6.634, 1.406, 9.991], [5.652, 2.505, 7.692], [5.076, 8.208, 9.79], [7.292, 6.521, 10.098], [9.293, 4.271, 15.026], [0.326, 8.301, 8.684], [8.532, 7.99, 11.847], [5.387, 7.601, 8.293], [7.51, 8.94, 7.226], [4.187, 9.552, 9.98], [3.375, 6.16, 13.023], [2.685, 3.723, 8.027], [7.8, 0.941, 7.817], [1.129, 3.871, 11.104], [9.202, 10.196, 5.671], [6.734, 1.071, 11.57], [0.176, 9.542, 6.002], [2.829, 6.611, 11.521], [9.549, 5.746, 5.922], [3.828, 0.413, 10.797], [8.601, 4.188, 13.552], [5.148, 8.707, 6.031], [6.307, 1.23, 8.464], [0.181, 9.492, 7.616], [1.384, 9.286, 11.369], [7.467, 2.374, 12.237], [9.303, 8.192, 9.391], [4.118, 7.068, 10.59], [7.363, 5.122, 9.365], [5.132, 10.328, 6.287], [0.258, 3.488, 15.289], [1.743, 5.409, 6.087], [5.978, 4.854, 8.529], [1.852, 5.404, 10.918], [0.517, 6.892, 7.894], [3.428, 1.635, 9.76], [3.341, 6.895, 14.536], [0.481, 6.482, 6.32], [0.49, 7.967, 5.534], [2.345, 2.781, 5.602], [3.814, 0.568, 5.742], [2.66, 8.46, 14.805], [1.344, 8.843, 9.786], [10.037, 3.836, 11.522], [2.765, 4.144, 6.457], [6.256, 7.944, 6.962], [7.708, 4.17, 10.621], [4.804, 6.934, 15.125], [8.501, 5.274, 8.199], [5.104, 0.787, 11.818], [6.557, 0.323, 5.624], [7.849, 10.387, 6.555], [8.95, 9.389, 12.561], [2.463, 10.487, 11.601], [1.267, 0.123, 5.43], [1.133, 2.916, 9.776], [5.297, 0.058, 7.913], [2.272, 2.344, 8.772], [1.971, 1.234, 7.643], [5.749, 4.013, 7.138], [7.004, 6.656, 6.343], [7.989, 7.936, 10.33], [9.981, 2.148, 24.135], [4.644, 0.511, 20.662], [5.314, 4.174, 16.362], [0.386, 5.663, 20.438], [7.165, 0.469, 20.893], [3.583, 3.896, 24.562], [2.141, 7.395, 23.04], [4.732, 5.645, 24.128], [3.07, 3.972, 19.205], [7.093, 9.215, 19.046], [4.326, 9.142, 19.053], [9.98, 5.647, 24.144], [5.981, 5.646, 22.543], [6.023, 0.394, 24.509], [0.449, 2.12, 20.422], [1.873, 3.895, 20.853], [8.832, 7.398, 24.57], [0.63, 10.224, 16.205], [8.835, 0.404, 24.57], [1.876, 0.336, 20.898], [8.833, 3.896, 24.565], [4.73, 9.142, 24.134], [0.419, 9.112, 20.397], [0.731, 9.14, 22.558], [9.821, 2.004, 18.55], [8.381, 0.346, 19.157], [6.991, 5.662, 18.838], [0.774, 3.898, 24.508], [7.124, 7.355, 20.844], [9.881, 3.866, 20.535], [9.804, 7.388, 20.601], [3.259, 9.144, 22.746], [1.837, 7.437, 20.897], [8.977, 9.198, 14.134], [3.175, 7.444, 19.336], [8.51, 2.148, 22.746], [0.775, 0.397, 24.508], [7.396, 7.397, 23.036], [8.316, 3.433, 16.202], [3.583, 7.395, 24.561], [9.982, 9.146, 24.145], [5.752, 5.62, 20.446], [8.51, 9.149, 22.759], [3.255, 5.645, 22.745], [4.336, 2.572, 16.601], [0.738, 2.146, 22.553], [7.115, 3.873, 20.848], [2.947, 0.15, 17.112], [0.729, 5.65, 22.556], [3.262, 2.144, 22.752], [6.024, 3.902, 24.508], [5.83, 2.176, 20.385], [3.584, 0.393, 24.564], [5.749, 9.164, 20.494], [1.823, 5.719, 18.97], [8.298, 0.29, 16.927], [7.109, 2.012, 18.77], [7.398, 0.398, 23.042], [4.618, 7.349, 20.757], [8.508, 5.648, 22.755], [6.023, 7.392, 24.504], [8.286, 7.408, 19.067], [7.394, 3.898, 23.036], [3.168, 0.334, 19.281], [4.73, 2.145, 24.141], [9.83, 0.384, 20.609], [5.984, 2.152, 22.558], [3.181, 7.774, 17.24], [0.774, 7.397, 24.518], [5.984, 9.141, 22.551], [2.145, 3.895, 23.036], [2.147, 0.394, 23.037], [9.703, 5.736, 18.636], [0.696, 7.806, 16.687], [0.854, 5.633, 16.894], [8.37, 1.357, 14.466], [4.349, 5.736, 18.78], [5.754, 6.222, 16.902], [7.695, 7.478, 17.091], [9.539, 5.73, 15.595], [1.793, 9.171, 18.893], [4.613, 3.868, 20.544], [2.288, 5.861, 15.235], [2.516, 3.749, 17.226], [8.4, 3.867, 18.931], [2.1, 9.037, 16.48], [5.915, 1.456, 15.787], [2.258, 3.878, 14.207], [1.135, 1.813, 16.838], [9.228, 8.729, 16.149], [4.355, 2.162, 18.627], [9.562, 9.11, 18.712], [2.934, 2.182, 15.256], [1.878, 2.033, 18.988], [7.667, 1.659, 15.943]]}, "structure_after_r2SCAN": {"cell_angstrom": [10.5, 10.5, 30.0], "elements": "Si O O O O O O Si O Si O O Si O Si Si O O O O O O O Si O Si Si Si O Si O O Si O Si O O O Si Si O O O O O O Si Si O O O O O O Si Si O O O O O Si Si O O O O Si O Si O Si Hf O O Hf O O Hf Hf Hf O O Hf O O Hf O O O O O O Hf Hf O O Hf O O O O O O O O Hf O O Hf O O Hf Hf O O Hf O O O O O O Hf O Hf O O O Hf O O O Hf Hf Hf Hf O O O O O Hf Hf O O Y O O Y O O O O O O Y Mo O Y Y Y O O O O Mo", "tags": "11101010101011101001100101010110001111101001011000011100110100110100000121111222111222112121221211121112111222122122121122212111121221212121222211111111111111111111111", "positions_angstrom": [[8.472, 3.602, 11.951], [7.794, 10.419, 11.99], [1.898, 7.834, 11.96], [4.388, 4.452, 6.315], [10.459, 9.75, 11.918], [7.135, 4.186, 6.248], [1.996, 3.172, 12.17], [8.097, 5.47, 6.623], [6.566, 8.764, 10.241], [2.338, 1.19, 6.059], [6.612, 1.395, 9.99], [5.652, 2.505, 7.692], [5.07, 8.212, 9.776], [7.307, 6.499, 10.111], [9.364, 4.165, 14.971], [0.326, 8.301, 8.684], [8.538, 7.98, 11.839], [5.387, 7.601, 8.293], [7.51, 8.94, 7.226], [4.2, 9.564, 9.976], [3.414, 6.078, 12.878], [2.685, 3.723, 8.027], [7.8, 0.941, 7.817], [1.109, 3.849, 11.039], [9.202, 10.196, 5.671], [6.721, 1.051, 11.563], [0.176, 9.542, 6.002], [2.804, 6.577, 11.433], [9.549, 5.746, 5.922], [3.818, 0.409, 10.8], [8.608, 4.128, 13.53], [5.148, 8.707, 6.031], [6.307, 1.23, 8.464], [0.181, 9.492, 7.616], [1.391, 9.256, 11.353], [7.443, 2.357, 12.225], [9.304, 8.192, 9.387], [4.085, 7.069, 10.516], [7.367, 5.111, 9.362], [5.132, 10.328, 6.287], [0.347, 3.396, 15.172], [1.743, 5.409, 6.087], [5.978, 4.854, 8.529], [1.806, 5.386, 10.841], [0.517, 6.892, 7.894], [3.41, 1.64, 9.776], [3.47, 6.778, 14.394], [0.481, 6.482, 6.32], [0.49, 7.967, 5.534], [2.345, 2.781, 5.602], [3.814, 0.568, 5.742], [2.816, 8.336, 14.652], [1.363, 8.833, 9.768], [10.037, 3.795, 11.512], [2.765, 4.144, 6.457], [6.256, 7.944, 6.962], [7.719, 4.14, 10.601], [4.962, 6.783, 14.913], [8.501, 5.274, 8.199], [5.095, 0.781, 11.824], [6.557, 0.323, 5.624], [7.849, 10.387, 6.555], [8.961, 9.388, 12.529], [2.468, 10.452, 11.605], [1.267, 0.123, 5.43], [1.08, 2.896, 9.714], [5.297, 0.058, 7.913], [2.272, 2.344, 8.772], [1.971, 1.234, 7.643], [5.749, 4.013, 7.138], [7.004, 6.656, 6.343], [7.992, 7.922, 10.326], [10.093, 1.975, 23.935], [4.765, 0.359, 20.471], [5.379, 3.989, 16.126], [0.507, 5.497, 20.25], [7.283, 0.321, 20.683], [3.695, 3.724, 24.362], [2.252, 7.223, 22.84], [4.843, 5.472, 23.928], [3.192, 3.801, 19.016], [7.222, 9.042, 18.868], [4.445, 8.985, 18.887], [10.091, 5.474, 23.944], [6.093, 5.473, 22.343], [6.135, 0.222, 24.309], [0.568, 1.945, 20.223], [1.994, 3.72, 20.656], [8.943, 7.226, 24.37], [0.773, 10.052, 16.049], [8.946, 0.231, 24.37], [1.994, 0.164, 20.698], [8.944, 3.723, 24.365], [4.841, 8.97, 23.934], [0.544, 8.936, 20.198], [0.842, 8.968, 22.358], [9.94, 1.828, 18.375], [8.51, 0.165, 18.971], [7.112, 5.484, 18.649], [0.886, 3.726, 24.308], [7.242, 7.175, 20.654], [10.009, 3.696, 20.339], [9.922, 7.219, 20.426], [3.37, 8.971, 22.546], [1.958, 7.273, 20.696], [9.006, 9.214, 14.096], [3.31, 7.274, 19.14], [8.622, 1.976, 22.546], [0.886, 0.224, 24.308], [7.508, 7.225, 22.836], [8.421, 3.342, 16.169], [3.694, 7.222, 24.36], [10.093, 8.974, 23.945], [5.868, 5.441, 20.249], [8.621, 8.977, 22.559], [3.367, 5.473, 22.545], [4.413, 2.386, 16.409], [0.849, 1.974, 22.352], [7.236, 3.687, 20.637], [3.095, 0.005, 16.935], [0.841, 5.477, 22.356], [3.373, 1.972, 22.551], [6.135, 3.729, 24.308], [5.95, 2.011, 20.169], [3.695, 0.221, 24.364], [5.868, 9.003, 20.3], [1.95, 5.553, 18.788], [8.447, 0.108, 16.773], [7.232, 1.833, 18.51], [7.509, 0.226, 22.842], [4.74, 7.174, 20.561], [8.62, 5.476, 22.555], [6.134, 7.219, 24.304], [8.397, 7.222, 18.893], [7.506, 3.726, 22.836], [3.291, 0.179, 19.092], [4.841, 1.973, 23.941], [9.952, 0.204, 20.419], [6.095, 1.979, 22.358], [3.372, 7.624, 17.061], [0.885, 7.225, 24.318], [6.096, 8.969, 22.351], [2.257, 3.722, 22.836], [2.258, 0.222, 22.837], [9.829, 5.572, 18.465], [0.86, 7.637, 16.533], [0.986, 5.462, 16.732], [8.403, 1.338, 14.435], [4.473, 5.554, 18.59], [5.878, 6.05, 16.687], [7.789, 7.311, 16.931], [9.643, 5.635, 15.499], [1.923, 9.008, 18.69], [4.725, 3.696, 20.367], [2.447, 5.736, 15.116], [2.615, 3.58, 17.037], [8.531, 3.709, 18.735], [2.248, 8.882, 16.336], [6.005, 1.221, 15.765], [2.397, 3.763, 14.074], [1.228, 1.644, 16.627], [9.369, 8.532, 16.03], [4.482, 2.017, 18.449], [9.69, 8.923, 18.522], [3.007, 2.005, 15.064], [1.99, 1.861, 18.786], [7.741, 1.539, 15.949]]}, "run_times": ["melt and quench of 2 cells with the learned potential PET-MAD, 64 runs (167 atoms): 3,238 to 5,527 s each on 4 vCPUs (AMD EPYC, Intel Xeon).", "r²SCAN relaxation, 128 runs (167 atoms): 131 to 953 s each on 16 vCPUs (AMD EPYC, Intel Xeon).", "HSE06 single point, 4 runs (167 atoms): 482 to 805 s each on 16 vCPUs (AMD EPYC, Intel Xeon)."]}